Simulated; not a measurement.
{"formula": "GaAl3", "space_group": "I4/mmm", "property": "electric field gradients and quadrupole couplings", "method": {"name": "r²SCAN", "program": "dft", "known_error": "In our tests on 74 crystals, 83 quadrupole couplings of various elements lay typically 10% from the measured ones, and within 25% four times in five, though small ones can be far off."}, "notes": ["The gradients are for atoms at rest. Vzz is the tensor's principal value of largest size. A coupling is the size of eQVzz/h, for the isotope's tabulated quadrupole moment Q (Stone, IAEA, INDC(NDS)-0833, 2021). A site's number counts its element's sites in the structure's order."], "caution": "Some of these results are doubtful; see the notes after them.", "structure": {"cell": {"a": 3.999, "c": 8.079}, "sites": [["Ga", "2a", 0, 0, 0], ["Al", "2b", 0, 0, 0.5], ["Al", "4d", 0, 0.5, 0.25]], "relaxed_in": "r²SCAN", "starting_structure": "a calculated one from the Alexandria database"}, "values": {"sites": {"Ga": {"Vzz_1e21_V_per_m2": 0.98, "asymmetry": 0.0, "isotope": "69Ga", "quadrupole_coupling_size_MHz": 4.04, "highest_NQR_line_MHz": 2.02}, "Al1": {"Vzz_1e21_V_per_m2": -0.97, "asymmetry": 0.0, "Vzz_axis": "along c", "isotope": "27Al", "quadrupole_coupling_size_MHz": 3.42, "highest_NQR_line_MHz": 1.03}, "Al2": {"Vzz_1e21_V_per_m2": 0.39, "asymmetry": 0.0, "Vzz_axis": "along c", "isotope": "27Al", "quadrupole_coupling_size_MHz": 1.38, "highest_NQR_line_MHz": 0.413}}}, "ground_state": {"method": "r²SCAN", "program": "dft", "energy_above_hull_meV_per_atom": 54, "magnetic_order": "none"}, "notes_on_the_results": {"notes": ["At Al2, a coarser mesh of k-points changes the gradient by 7%.", "By Löwdin's projections, Al1's p orbital along the axis of Vzz holds 0.70 electrons, and the two across it 0.64 each on average; Al2's p orbital along the axis of Vzz holds 0.63 electrons, and the two across it 0.66 each on average. These counts move charge from anions to cations, so they compare only between sites with like neighbours, and to about 0.03 electron. In our tests an imbalance of under 0.2 electron followed the gradient poorly.", "At Ga, a coarser mesh of k-points may change the gradient by up to a quarter, or by 0.04 × 10²¹ V/m² where it is small."]}, "run_times": {"this_property": ["r²SCAN single point with electric field gradients (4 atoms, 16,000 k-points): 9 s on 16 vCPUs (Intel Xeon).", "r²SCAN single point with electric field gradients (4 atoms, 6,615 k-points): 15 s on 4 vCPUs (Intel Xeon).", "r²SCAN single point (4 atoms, 3,200 k-points): 10 s on 4 vCPUs (Intel Xeon).", "Together these used 4.1 vCPU-minutes."]}}